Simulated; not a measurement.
{"film": "amorphous In–Ga–Zn oxide (In:Ga:Zn = 1:1:4)", "defect": "an oxygen vacancy", "method": "Plane-wave PAW DFT in VASP 6.6.1, with the potentials In_d, Ga_d_GW, Zn, O and H, at 450 eV, in a periodic amorphous cell of about 72 metal atoms, made self-consistent at the one k-point (¼, ¼, ¼). Each run begins with a rough one in PBEsol, which in a charged cell gives a BRMIX warning, as it starts from neutral atoms. Every run is a single point at a structure that r²SCAN relaxed in our DFT code, in a cell that a learned potential had quenched. A defect's structure is a minimum from a search about one site. It needn't be the lowest there, nor its charge the stable one. The cell has one defect for about 100 O, and a uniform background cancels any charge. Its O are matched to the perfect film's by the least movement, which also names any vacant site, and a distance from the defect is from the nearest of that site and its H. The O K edge is the absorption of X-rays by one O's 1s electron, in the dipole approximation, as the mean of three polarisations. The cell is made self-consistent, without spin, with a whole 1s electron or half of one taken from that O and from the cell, in the meta-GGA r²SCAN or LAK. With that density held, the empty levels are found at four special k-points. A line's energy is its level, plus the cost in total energy of the whole hole in the same functional, plus one constant for each method, which puts crystalline ZnO's highest peak at 537.6 eV, the median of seven published spectra, which span 1.1 eV. Lines are Gaussians, 1 eV wide at half height, and there are no vibrations or excitations of a second electron. Everything is for 528 to 548 eV. The edge is where the cross-section first reaches 0.25 Mb, the mean energy is weighted by it, and a peak is a maximum that stands out by 3% of the highest. An initial-state shift is the depth of r²SCAN's 1s level with no hole, less the mean in the perfect cell. For that, the levels of the half of the atoms that lie furthest from the defect are aligned with the perfect cell's. The O is the hydroxyl's, or at a vacancy the one within 4 Å whose level the vacancy changes most, up or down. It's compared with the O at the same site of the perfect film. A film's spectrum would be the mean over all its O. In, Ga and Zn count as bonded to O within 2.65, 2.35 and 2.5 Å, and to H within 2.45, 2.2 and 2.25, and H to O within 1.3.", "film's_making": "The film is modelled by 6 cubic, periodic and stoichiometric cells of 156 atoms, with no surface and no hydrogen of their own. A learned potential cooled each from a melt, at 10 K/ps from 1,900 to 700 K, at no pressure. 2 more of this film's cells were dropped for beginning to crystallise. r²SCAN relaxed the cells to zero pressure, though a cube keeps a shear stress of about 1 GPa, and aged them: it put a vacancy (neutral, and +2) or a proton at each O, or a hydride beside each metal atom, relaxed, undid that and relaxed again, and kept any form that was over 0.04 eV lower with no O–O or metal–metal bond. A wider search can still find lower ones. A sputtered or ALD film isn't made so, and its structure may differ.", "known_errors": "At three sites in r²SCAN with a whole hole, a 3×3×3 mesh in place of the four k-points changed the cross-section by 1% on average, and moved the edge and peaks by at most 0.1 eV, though a faint peak can come or go. No larger cell was tried, and no second code has repeated a spectrum.", "lab_check": "Six measured peaks of crystalline β-Ga₂O₃, In₂O₃ and Mg(OH)₂ were compared with our nearest ones. On the scale that we had fixed beforehand, from the highest peaks of ZnO and MgO, r²SCAN's with a whole hole were 1.0 eV off on average, or 30% of the peaks' spacing, which misses our bar of 15%. That matched different peaks of MgO, so after seeing the spectra we set the scale here on ZnO alone. On it the miss is 0.5 eV (15%) with a whole hole in either functional, which is no fresh test. Half a hole does as well on the oxides, but gives no separate first peak in the hydroxide. The heights weren't checked, and we found no measured spectrum of a film like these or of a defect.", "series": "O K edges: oxygen vacancies in amorphous In–Ga–Zn oxide (In:Ga:Zn = 1:1:4)", "cell": {"name": "cell 2, site 146", "atoms_with_no_defect": "In12 Ga12 Zn48 O84", "side_Å": 12.43, "film's_density_g/cm³": 5.7}, "charge": "0", "metals_about_the_vacant_site_in_the_perfect_film": "InGaZn", "atoms_within_4_Å_of_the_defect_or_described_below,_by_their_numbers_in_this_cell,_xyz_in_Å": "the vacant site: 0.00 0.00 0.00; Ga 20: -0.12 0.65 1.23; In 5: 1.35 -1.05 -0.49; Zn 33: 0.35 1.81 -1.66; O 122: 1.15 0.22 -2.32; O 127: -2.02 0.34 1.78; O 130: -1.64 1.73 -1.42; O 128: 1.27 0.35 2.44; O 136: -0.74 2.47 1.31; O 123: 1.31 -2.32 1.39; O 117: 3.24 0.06 -0.32; O 141: 1.44 2.93 -0.40; O 115: 0.96 -2.69 -1.84; In 10: -2.79 1.99 0.56; O 109: -1.59 -3.03 0.64; In 9: -2.44 -1.69 1.90; Zn 24: 3.03 1.90 0.17; Zn 54: 0.94 -1.51 3.14; Zn 49: -0.80 -2.84 -2.40; In 11: -2.36 0.48 -2.98; Ga 16: 0.19 3.86 0.66; O 72: -1.03 -1.72 3.42", "about_this_form": ["The perfect film here is a lower form of the cell, to which the search for this defect led."], "O": "atom 128", "is": "the most changed O within 4 Å", "neighbours_(and_how_many_O_each_metal_has)": "Ga at 1.85 Å (4 O), Ga at 1.88 Å (3 O), Zn at 2.01 Å (5 O)", "from_the_defect_Å": 2.78, "in_the_perfect_film": "Ga at 1.82 Å (4 O), Ga at 1.87 Å (4 O), Zn at 2.02 Å (5 O)", "moved_from_there_Å": 0.06, "initial-state_shift_in_r²SCAN_eV": -0.3, "of_which_the_change_from_the_perfect_film_eV": -0.3, "absorption_in_the_perfect_film": {"cross-section_in_Mb_at_every_0.5_eV_from_528_eV": {"r²SCAN, whole hole": "0.00 0.00 0.00 0.00 0.00 0.01 0.03 0.10 0.20 0.36 0.56 0.71 0.82 0.98 1.08 1.05 0.89 0.74 0.81 0.97 0.90 0.66 0.54 0.54 0.49 0.42 0.43 0.42 0.39 0.37 0.37 0.40 0.43 0.41 0.38 0.43 0.45 0.44 0.44 0.44 0.45", "r²SCAN, half a hole": "0.00 0.00 0.00 0.00 0.00 0.02 0.05 0.10 0.18 0.29 0.43 0.62 0.78 0.92 1.06 1.11 0.95 0.90 1.04 1.11 1.06 0.89 0.82 0.74 0.60 0.58 0.58 0.54 0.48 0.44 0.47 0.50 0.49 0.45 0.48 0.51 0.51 0.50 0.48 0.49 0.53", "LAK, whole hole": "0.00 0.00 0.00 0.00 0.00 0.01 0.04 0.11 0.20 0.37 0.57 0.71 0.81 0.96 1.05 1.00 0.85 0.71 0.76 0.93 0.89 0.65 0.52 0.51 0.48 0.41 0.41 0.40 0.37 0.36 0.35 0.38 0.42 0.40 0.38 0.42 0.44 0.43 0.43 0.43 0.44"}, "peaks_in_eV_(and_Mb)": {"r²SCAN, whole hole": "535.1 (1.08), 537.6 (0.98), 544.0 (0.43)", "r²SCAN, half a hole": "535.4 (1.12), 537.6 (1.11), 543.6 (0.50), 545.7 (0.52)", "LAK, whole hole": "535.0 (1.05), 537.7 (0.95), 544.0 (0.42)"}, "edge_eV": {"r²SCAN, whole hole": 532.18, "r²SCAN, half a hole": 532.33, "LAK, whole hole": 532.16}, "mean_energy_eV": {"r²SCAN, whole hole": 538.84, "r²SCAN, half a hole": 539.16, "LAK, whole hole": 538.81}}, "absorption_with_the_defect": {"cross-section_in_Mb_at_every_0.5_eV_from_528_eV": {"r²SCAN, whole hole": "0.00 0.00 0.00 0.00 0.00 0.02 0.06 0.14 0.27 0.37 0.42 0.51 0.70 0.90 1.09 1.18 1.04 0.98 1.16 1.07 0.72 0.55 0.51 0.44 0.39 0.39 0.39 0.39 0.37 0.34 0.36 0.38 0.37 0.35 0.41 0.45 0.44 0.43 0.41 0.40 0.38", "r²SCAN, half a hole": "0.00 0.00 0.00 0.01 0.03 0.06 0.12 0.20 0.29 0.32 0.35 0.45 0.62 0.78 0.96 1.07 1.09 1.32 1.50 1.27 0.96 0.84 0.71 0.58 0.55 0.53 0.53 0.49 0.44 0.44 0.45 0.43 0.41 0.45 0.51 0.51 0.49 0.47 0.46 0.44 0.42", "LAK, whole hole": "0.00 0.00 0.00 0.00 0.00 0.02 0.07 0.15 0.27 0.37 0.42 0.51 0.70 0.91 1.10 1.15 0.98 0.92 1.10 1.03 0.69 0.51 0.48 0.43 0.38 0.38 0.38 0.38 0.36 0.33 0.34 0.38 0.36 0.35 0.40 0.43 0.43 0.41 0.39 0.39 0.37"}, "peaks_in_eV_(and_Mb)": {"r²SCAN, whole hole": "535.4 (1.18), 537.1 (1.18), 545.6 (0.45)", "r²SCAN, half a hole": "537.0 (1.50), 545.2 (0.51)", "LAK, whole hole": "535.3 (1.16), 537.1 (1.13), 545.6 (0.43)"}, "edge_eV": {"r²SCAN, whole hole": 531.94, "r²SCAN, half a hole": 531.75, "LAK, whole hole": 531.91}, "mean_energy_eV": {"r²SCAN, whole hole": 538.71, "r²SCAN, half a hole": 538.95, "LAK, whole hole": 538.66}}, "change_from_the_perfect_film_eV": {"edge": {"r²SCAN, whole hole": -0.24, "r²SCAN, half a hole": -0.59, "LAK, whole hole": -0.25}, "mean energy": {"r²SCAN, whole hole": -0.14, "r²SCAN, half a hole": -0.22, "LAK, whole hole": -0.15}}, "run_times": ["r²SCAN ground state, with core levels and field gradients, in VASP, 2 runs (155 to 156 atoms): 504 to 556 s each on 16 vCPUs (AMD EPYC).", "r²SCAN single point with a core hole, and its absorption at that density, in VASP, 2 runs (155 to 156 atoms): 1,308 to 1,652 s each on 16 vCPUs (AMD EPYC, Intel Xeon).", "r²SCAN single point with half a core hole, and its absorption at that density, in VASP, 2 runs (155 to 156 atoms): 1,255 to 1,664 s each on 16 vCPUs (Intel Xeon).", "LAK single point with a core hole, and its absorption at that density, in VASP, 2 runs (155 to 156 atoms): 1,240 to 1,791 s each on 16 vCPUs (AMD EPYC, Intel Xeon).", "LAK ground state, with core levels and field gradients, in VASP, 2 runs (155 to 156 atoms): 654 to 688 s each on 16 vCPUs (AMD EPYC, Intel Xeon)."]}